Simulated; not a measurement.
{"series": "on α-cristobalite SiO₂(101) with 4.9 single silanols per nm²: SiH₂I₂ binds at O–H and loses I as HI, with or without a helper, whose own adsorption counts in energies from the gas", "what_changes": "the helping molecule", "about": "These values are gathered from the members' own records, and the series may have further members that aren't given here. A pair of members is compared in the methods that have both. The methods disagree on it if two put it in opposite orders, each by more than any stated margin, and it's otherwise too close to tell if one is within that margin. Signs are counted likewise. A percentage is null where the mean size is within the margin. Agreement between methods doesn't show that they're right.", "quantities": [{"quantity": "the barrier from the lowest earlier minimum on the surface to the saddle, in eV", "methods_and_checks": ["Plane-wave PAW DFT on slabs in VASP 6.6.1, with no zero-point terms. A learned potential proposed the structures, r²SCAN+rVV10 converged them, and any other method is a single point on those. This sort of step missed our check against measurements. Against 4 measured apparent activation energies, of silanes with silica's OH and of water with Al–CH₃, with zero-point terms added, r²SCAN+rVV10 was off by 0.27 eV on average (31% of their mean size), and too low in 2. On the same structures the error was 0.26 eV (30%) in HSE06-D3(BJ), 0.28 eV (33%) in rev-vdW-DF2, 0.48 eV (56%) in RPBE. Of 5 differences over 0.3 eV between those cases, r²SCAN+rVV10 had the right sign in 3, and was off by 0.45 eV (55%) on average. One reference was measured in supercritical CO₂, and one is our slope through two measured rates. No barrier of a metal precursor, or on a nitride, was checked. As a rough test of energies, one molecule's ligand exchanges in r²SCAN+rVV10 released this share of a whole cycle's measured heat, which includes the film's condensation: 72% for Al₂O₃. These checks, and any counts of repeated searches, are from calculations in our DFT code, another code. On our DFT code's structures for 81 cases, VASP's barriers and energies differed from that code's by a mean 0.016 eV in r²SCAN+rVV10 (1.4% of their mean size), by 0.009 eV or less in HSE06-D3(BJ) and RPBE (under 1%), and by 0.031 eV in rev-vdW-DF2 (3%). In the 38 quickest of 64 cases that were repeated whole, r²SCAN+rVV10's values differed by a median 0.013 eV (1%). But three of those searches ended with another path or site, and had values up to fourfold, or 1.5 eV, apart. RPBE has no dispersion term, so can put a state that dispersion binds, as it does a large adsorbed molecule, far too high. The methods' agreement is therefore also counted without it. A value “on a cluster” is a hybrid's on the slab, corrected to the named method on a cluster that is cut from it, and so isn't independent of that hybrid's."], "members": [{"member": "one H₂O from the gas, which passes the proton on", "note": "Only a part of the step has a saddle."}, {"member": "one MeNH₂ from the gas, which leaves bound to the hydrogen halide", "r²SCAN+rVV10": 0.12, "CCSD(T) on a cluster": 0.24, "HSE06-D3(BJ)": 0.14, "rev-vdW-DF2": 0.12, "RPBE": 0.14, "ωB97M-V on a cluster": 0.2}, {"member": "one NH₃ from the gas, which leaves bound to the hydrogen halide", "r²SCAN+rVV10": 0.14, "CCSD(T) on a cluster": 0.28, "HSE06-D3(BJ)": 0.16, "rev-vdW-DF2": 0.15, "RPBE": 0.21, "ωB97M-V on a cluster": 0.21}, {"member": "one NMe₃ from the gas, which leaves bound to the hydrogen halide", "note": "In its adsorbed state a bond of the gas is already over 20% longer.", "r²SCAN+rVV10": 0.3, "CCSD(T) on a cluster": 0.37, "HSE06-D3(BJ)": 0.29, "rev-vdW-DF2": 0.27, "RPBE": 0.35, "ωB97M-V on a cluster": 0.36}, {"member": "one pyridine from the gas, which leaves bound to the hydrogen halide", "r²SCAN+rVV10": 0.32, "HSE06-D3(BJ)": 0.35, "rev-vdW-DF2": 0.35, "RPBE": 0.34, "ωB97M-V on a cluster": 0.41}], "agreement": {"margin": 0.03, "all methods but CCSD(T) on a cluster and RPBE and ωB97M-V on a cluster": {"on_each_member's_sign": {"agree": 4, "disagree": 0}, "on_each_pair's_order": {"agree": 4, "disagree": 0, "too_close_to_tell": 2}}, "all methods": {"on_each_member's_sign": {"agree": 4, "disagree": 0}, "on_each_pair's_order": {"agree": 4, "disagree": 0, "too_close_to_tell": 2}}, "HSE06-D3(BJ) against r²SCAN+rVV10": {"on_each_member's_sign": {"agree": 4, "disagree": 0}, "on_each_pair's_order": {"agree": 4, "disagree": 0, "too_close_to_tell": 2}, "mean_difference": 0.015, "mean_absolute_difference_as_percent_of_the_mean_size": 9.1, "mean_absolute_difference_in_changes_between_members_as_percent_of_their_mean_size": 15.8}, "rev-vdW-DF2 against r²SCAN+rVV10": {"on_each_member's_sign": {"agree": 4, "disagree": 0}, "on_each_pair's_order": {"agree": 4, "disagree": 0, "too_close_to_tell": 2}, "mean_difference": 0.0025, "mean_absolute_difference_as_percent_of_the_mean_size": 8.0, "mean_absolute_difference_in_changes_between_members_as_percent_of_their_mean_size": 25.0}, "RPBE against r²SCAN+rVV10": {"on_each_member's_sign": {"agree": 4, "disagree": 0}, "on_each_pair's_order": {"agree": 4, "disagree": 0, "too_close_to_tell": 2}, "mean_difference": 0.04, "mean_absolute_difference_as_percent_of_the_mean_size": 18.2, "mean_absolute_difference_in_changes_between_members_as_percent_of_their_mean_size": 23.7}, "ωB97M-V on a cluster against r²SCAN+rVV10": {"on_each_member's_sign": {"agree": 4, "disagree": 0}, "on_each_pair's_order": {"agree": 4, "disagree": 0, "too_close_to_tell": 2}, "mean_difference": 0.075, "mean_absolute_difference_as_percent_of_the_mean_size": 34.1, "mean_absolute_difference_in_changes_between_members_as_percent_of_their_mean_size": 13.2}, "CCSD(T) on a cluster against r²SCAN+rVV10": {"on_each_member's_sign": {"agree": 3, "disagree": 0}, "on_each_pair's_order": {"agree": 2, "disagree": 0, "too_close_to_tell": 1}, "mean_difference": 0.11, "mean_absolute_difference_as_percent_of_the_mean_size": 58.9, "mean_absolute_difference_in_changes_between_members_as_percent_of_their_mean_size": 38.9}}}, {"quantity": "the largest rise on the whole way from the reactants to the products, any desorption included, in eV", "methods_and_checks": ["Plane-wave PAW DFT on slabs in VASP 6.6.1, with no zero-point terms. A learned potential proposed the structures, r²SCAN+rVV10 converged them, and any other method is a single point on those. This sort of step missed our check against measurements. Against 4 measured apparent activation energies, of silanes with silica's OH and of water with Al–CH₃, with zero-point terms added, r²SCAN+rVV10 was off by 0.27 eV on average (31% of their mean size), and too low in 2. On the same structures the error was 0.26 eV (30%) in HSE06-D3(BJ), 0.28 eV (33%) in rev-vdW-DF2, 0.48 eV (56%) in RPBE. Of 5 differences over 0.3 eV between those cases, r²SCAN+rVV10 had the right sign in 3, and was off by 0.45 eV (55%) on average. One reference was measured in supercritical CO₂, and one is our slope through two measured rates. No barrier of a metal precursor, or on a nitride, was checked. As a rough test of energies, one molecule's ligand exchanges in r²SCAN+rVV10 released this share of a whole cycle's measured heat, which includes the film's condensation: 72% for Al₂O₃. These checks, and any counts of repeated searches, are from calculations in our DFT code, another code. On our DFT code's structures for 81 cases, VASP's barriers and energies differed from that code's by a mean 0.016 eV in r²SCAN+rVV10 (1.4% of their mean size), by 0.009 eV or less in HSE06-D3(BJ) and RPBE (under 1%), and by 0.031 eV in rev-vdW-DF2 (3%). In the 38 quickest of 64 cases that were repeated whole, r²SCAN+rVV10's values differed by a median 0.013 eV (1%). But three of those searches ended with another path or site, and had values up to fourfold, or 1.5 eV, apart. RPBE has no dispersion term, so can put a state that dispersion binds, as it does a large adsorbed molecule, far too high. The methods' agreement is therefore also counted without it. A value “on a cluster” is a hybrid's on the slab, corrected to the named method on a cluster that is cut from it, and so isn't independent of that hybrid's."], "members": [{"member": "one H₂O from the gas, which passes the proton on", "note": "Its own record lists a doubt.", "r²SCAN+rVV10": 0.94, "CCSD(T) on a cluster": 0.87, "HSE06-D3(BJ)": 1.03, "rev-vdW-DF2": 0.88, "RPBE": 1.1, "ωB97M-V on a cluster": 0.87}, {"member": "one MeNH₂ from the gas, which leaves bound to the hydrogen halide", "r²SCAN+rVV10": 1.2, "CCSD(T) on a cluster": 1.26, "HSE06-D3(BJ)": 1.26, "rev-vdW-DF2": 1.14, "RPBE": 0.32, "ωB97M-V on a cluster": 1.3}, {"member": "one NH₃ from the gas, which leaves bound to the hydrogen halide", "r²SCAN+rVV10": 1.13, "CCSD(T) on a cluster": 1.22, "HSE06-D3(BJ)": 1.2, "rev-vdW-DF2": 1.07, "RPBE": 0.28, "ωB97M-V on a cluster": 1.28}, {"member": "one NMe₃ from the gas, which leaves bound to the hydrogen halide", "note": "In its adsorbed state a bond of the gas is already over 20% longer.", "r²SCAN+rVV10": 1.22, "CCSD(T) on a cluster": 1.27, "HSE06-D3(BJ)": 1.29, "rev-vdW-DF2": 1.17, "RPBE": 0.44, "ωB97M-V on a cluster": 1.31}, {"member": "one pyridine from the gas, which leaves bound to the hydrogen halide", "r²SCAN+rVV10": 1.14, "HSE06-D3(BJ)": 1.21, "rev-vdW-DF2": 1.09, "RPBE": 0.44, "ωB97M-V on a cluster": 1.24}], "agreement": {"margin": 0.03, "all methods but CCSD(T) on a cluster and RPBE and ωB97M-V on a cluster": {"on_each_member's_sign": {"agree": 5, "disagree": 0}, "on_each_pair's_order": {"agree": 8, "disagree": 0, "too_close_to_tell": 2}}, "all methods": {"on_each_member's_sign": {"agree": 5, "disagree": 0}, "on_each_pair's_order": {"agree": 0, "disagree": 6, "too_close_to_tell": 4}}, "HSE06-D3(BJ) against r²SCAN+rVV10": {"on_each_member's_sign": {"agree": 5, "disagree": 0}, "on_each_pair's_order": {"agree": 8, "disagree": 0, "too_close_to_tell": 2}, "mean_difference": 0.072, "mean_absolute_difference_as_percent_of_the_mean_size": 6.4, "mean_absolute_difference_in_changes_between_members_as_percent_of_their_mean_size": 9.5}, "rev-vdW-DF2 against r²SCAN+rVV10": {"on_each_member's_sign": {"agree": 5, "disagree": 0}, "on_each_pair's_order": {"agree": 8, "disagree": 0, "too_close_to_tell": 2}, "mean_difference": -0.056, "mean_absolute_difference_as_percent_of_the_mean_size": 5.0, "mean_absolute_difference_in_changes_between_members_as_percent_of_their_mean_size": 4.8}, "RPBE against r²SCAN+rVV10": {"on_each_member's_sign": {"agree": 5, "disagree": 0}, "on_each_pair's_order": {"agree": 2, "disagree": 5, "too_close_to_tell": 3}, "mean_difference": -0.61, "mean_absolute_difference_as_percent_of_the_mean_size": 59.9, "mean_absolute_difference_in_changes_between_members_as_percent_of_their_mean_size": 354.0}, "ωB97M-V on a cluster against r²SCAN+rVV10": {"on_each_member's_sign": {"agree": 5, "disagree": 0}, "on_each_pair's_order": {"agree": 6, "disagree": 0, "too_close_to_tell": 4}, "mean_difference": 0.074, "mean_absolute_difference_as_percent_of_the_mean_size": 9.1, "mean_absolute_difference_in_changes_between_members_as_percent_of_their_mean_size": 71.4}, "CCSD(T) on a cluster against r²SCAN+rVV10": {"on_each_member's_sign": {"agree": 4, "disagree": 0}, "on_each_pair's_order": {"agree": 5, "disagree": 0, "too_close_to_tell": 1}, "mean_difference": 0.0325, "mean_absolute_difference_as_percent_of_the_mean_size": 6.0, "mean_absolute_difference_in_changes_between_members_as_percent_of_their_mean_size": 53.8}}}, {"quantity": "the saddle's energy from the gas, in eV", "methods_and_checks": ["Plane-wave PAW DFT on slabs in VASP 6.6.1, with no zero-point terms. A learned potential proposed the structures, r²SCAN+rVV10 converged them, and any other method is a single point on those. This sort of step missed our check against measurements. Against 4 measured apparent activation energies, of silanes with silica's OH and of water with Al–CH₃, with zero-point terms added, r²SCAN+rVV10 was off by 0.27 eV on average (31% of their mean size), and too low in 2. On the same structures the error was 0.26 eV (30%) in HSE06-D3(BJ), 0.28 eV (33%) in rev-vdW-DF2, 0.48 eV (56%) in RPBE. Of 5 differences over 0.3 eV between those cases, r²SCAN+rVV10 had the right sign in 3, and was off by 0.45 eV (55%) on average. One reference was measured in supercritical CO₂, and one is our slope through two measured rates. No barrier of a metal precursor, or on a nitride, was checked. As a rough test of energies, one molecule's ligand exchanges in r²SCAN+rVV10 released this share of a whole cycle's measured heat, which includes the film's condensation: 72% for Al₂O₃. These checks, and any counts of repeated searches, are from calculations in our DFT code, another code. On our DFT code's structures for 81 cases, VASP's barriers and energies differed from that code's by a mean 0.016 eV in r²SCAN+rVV10 (1.4% of their mean size), by 0.009 eV or less in HSE06-D3(BJ) and RPBE (under 1%), and by 0.031 eV in rev-vdW-DF2 (3%). In the 38 quickest of 64 cases that were repeated whole, r²SCAN+rVV10's values differed by a median 0.013 eV (1%). But three of those searches ended with another path or site, and had values up to fourfold, or 1.5 eV, apart. RPBE has no dispersion term, so can put a state that dispersion binds, as it does a large adsorbed molecule, far too high. The methods' agreement is therefore also counted without it. A value “on a cluster” is a hybrid's on the slab, corrected to the named method on a cluster that is cut from it, and so isn't independent of that hybrid's."], "members": [{"member": "one H₂O from the gas, which passes the proton on", "note": "Only a part of the step has a saddle."}, {"member": "one MeNH₂ from the gas, which leaves bound to the hydrogen halide", "r²SCAN+rVV10": -1.3, "CCSD(T) on a cluster": -1.26, "HSE06-D3(BJ)": -1.42, "rev-vdW-DF2": -1.26, "RPBE": -0.01, "ωB97M-V on a cluster": -1.33}, {"member": "one NH₃ from the gas, which leaves bound to the hydrogen halide", "r²SCAN+rVV10": -1.16, "CCSD(T) on a cluster": -1.13, "HSE06-D3(BJ)": -1.29, "rev-vdW-DF2": -1.11, "RPBE": 0.0, "ωB97M-V on a cluster": -1.22}, {"member": "one NMe₃ from the gas, which leaves bound to the hydrogen halide", "note": "In its adsorbed state a bond of the gas is already over 20% longer.", "r²SCAN+rVV10": -1.14, "CCSD(T) on a cluster": -1.17, "HSE06-D3(BJ)": -1.27, "rev-vdW-DF2": -1.06, "RPBE": 0.44, "ωB97M-V on a cluster": -1.2}, {"member": "one pyridine from the gas, which leaves bound to the hydrogen halide", "r²SCAN+rVV10": -1.13, "HSE06-D3(BJ)": -1.3, "rev-vdW-DF2": -1.06, "RPBE": 0.44, "ωB97M-V on a cluster": -1.2}], "agreement": {"margin": 0.03, "all methods but CCSD(T) on a cluster and RPBE and ωB97M-V on a cluster": {"on_each_member's_sign": {"agree": 4, "disagree": 0}, "on_each_pair's_order": {"agree": 3, "disagree": 0, "too_close_to_tell": 3}}, "all methods": {"on_each_member's_sign": {"agree": 0, "disagree": 2, "too_close_to_tell": 2}, "on_each_pair's_order": {"agree": 2, "disagree": 1, "too_close_to_tell": 3}}, "HSE06-D3(BJ) against r²SCAN+rVV10": {"on_each_member's_sign": {"agree": 4, "disagree": 0}, "on_each_pair's_order": {"agree": 3, "disagree": 0, "too_close_to_tell": 3}, "mean_difference": -0.138, "mean_absolute_difference_as_percent_of_the_mean_size": 11.6, "mean_absolute_difference_in_changes_between_members_as_percent_of_their_mean_size": 28.3}, "rev-vdW-DF2 against r²SCAN+rVV10": {"on_each_member's_sign": {"agree": 4, "disagree": 0}, "on_each_pair's_order": {"agree": 3, "disagree": 0, "too_close_to_tell": 3}, "mean_difference": 0.06, "mean_absolute_difference_as_percent_of_the_mean_size": 5.1, "mean_absolute_difference_in_changes_between_members_as_percent_of_their_mean_size": 26.4}, "RPBE against r²SCAN+rVV10": {"on_each_member's_sign": {"agree": 0, "disagree": 2, "too_close_to_tell": 2}, "on_each_pair's_order": {"agree": 2, "disagree": 0, "too_close_to_tell": 4}, "mean_difference": 1.4, "mean_absolute_difference_as_percent_of_the_mean_size": 118.4, "mean_absolute_difference_in_changes_between_members_as_percent_of_their_mean_size": 290.6}, "ωB97M-V on a cluster against r²SCAN+rVV10": {"on_each_member's_sign": {"agree": 4, "disagree": 0}, "on_each_pair's_order": {"agree": 3, "disagree": 0, "too_close_to_tell": 3}, "mean_difference": -0.055, "mean_absolute_difference_as_percent_of_the_mean_size": 4.7, "mean_absolute_difference_in_changes_between_members_as_percent_of_their_mean_size": 22.6}, "CCSD(T) on a cluster against r²SCAN+rVV10": {"on_each_member's_sign": {"agree": 3, "disagree": 0}, "on_each_pair's_order": {"agree": 2, "disagree": 0, "too_close_to_tell": 1}, "mean_difference": 0.0133, "mean_absolute_difference_as_percent_of_the_mean_size": 2.8, "mean_absolute_difference_in_changes_between_members_as_percent_of_their_mean_size": 43.8}}}, {"quantity": "the adsorption energy, in eV", "methods_and_checks": ["Plane-wave PAW DFT on slabs in VASP 6.6.1, with no zero-point terms. A learned potential proposed the structures, r²SCAN+rVV10 converged them, and any other method is a single point on those. This sort of step missed our check against measurements. Against 4 measured apparent activation energies, of silanes with silica's OH and of water with Al–CH₃, with zero-point terms added, r²SCAN+rVV10 was off by 0.27 eV on average (31% of their mean size), and too low in 2. On the same structures the error was 0.26 eV (30%) in HSE06-D3(BJ), 0.28 eV (33%) in rev-vdW-DF2, 0.48 eV (56%) in RPBE. Of 5 differences over 0.3 eV between those cases, r²SCAN+rVV10 had the right sign in 3, and was off by 0.45 eV (55%) on average. One reference was measured in supercritical CO₂, and one is our slope through two measured rates. No barrier of a metal precursor, or on a nitride, was checked. As a rough test of energies, one molecule's ligand exchanges in r²SCAN+rVV10 released this share of a whole cycle's measured heat, which includes the film's condensation: 72% for Al₂O₃. These checks, and any counts of repeated searches, are from calculations in our DFT code, another code. On our DFT code's structures for 81 cases, VASP's barriers and energies differed from that code's by a mean 0.016 eV in r²SCAN+rVV10 (1.4% of their mean size), by 0.009 eV or less in HSE06-D3(BJ) and RPBE (under 1%), and by 0.031 eV in rev-vdW-DF2 (3%). In the 38 quickest of 64 cases that were repeated whole, r²SCAN+rVV10's values differed by a median 0.013 eV (1%). But three of those searches ended with another path or site, and had values up to fourfold, or 1.5 eV, apart. RPBE has no dispersion term, so can put a state that dispersion binds, as it does a large adsorbed molecule, far too high. The methods' agreement is therefore also counted without it. A value “on a cluster” is a hybrid's on the slab, corrected to the named method on a cluster that is cut from it, and so isn't independent of that hybrid's."], "members": [{"member": "one H₂O from the gas, which passes the proton on", "note": "Its own record lists a doubt.", "r²SCAN+rVV10": -1.32, "CCSD(T) on a cluster": -1.4, "HSE06-D3(BJ)": -1.45, "rev-vdW-DF2": -1.24, "RPBE": -0.25, "ωB97M-V on a cluster": -1.43}, {"member": "one MeNH₂ from the gas, which leaves bound to the hydrogen halide", "r²SCAN+rVV10": -1.42, "CCSD(T) on a cluster": -1.51, "HSE06-D3(BJ)": -1.55, "rev-vdW-DF2": -1.38, "RPBE": -0.15, "ωB97M-V on a cluster": -1.53}, {"member": "one NH₃ from the gas, which leaves bound to the hydrogen halide", "r²SCAN+rVV10": -1.3, "CCSD(T) on a cluster": -1.41, "HSE06-D3(BJ)": -1.45, "rev-vdW-DF2": -1.25, "RPBE": -0.21, "ωB97M-V on a cluster": -1.43}, {"member": "one NMe₃ from the gas, which leaves bound to the hydrogen halide", "note": "In its adsorbed state a bond of the gas is already over 20% longer.", "r²SCAN+rVV10": -1.44, "CCSD(T) on a cluster": -1.54, "HSE06-D3(BJ)": -1.56, "rev-vdW-DF2": -1.34, "RPBE": 0.09, "ωB97M-V on a cluster": -1.57}, {"member": "one pyridine from the gas, which leaves bound to the hydrogen halide", "r²SCAN+rVV10": -1.45, "HSE06-D3(BJ)": -1.65, "rev-vdW-DF2": -1.41, "RPBE": 0.1, "ωB97M-V on a cluster": -1.6}], "agreement": {"margin": 0.03, "all methods but CCSD(T) on a cluster and RPBE and ωB97M-V on a cluster": {"on_each_member's_sign": {"agree": 5, "disagree": 0}, "on_each_pair's_order": {"agree": 6, "disagree": 0, "too_close_to_tell": 4}}, "all methods": {"on_each_member's_sign": {"agree": 3, "disagree": 2}, "on_each_pair's_order": {"agree": 0, "disagree": 8, "too_close_to_tell": 2}}, "HSE06-D3(BJ) against r²SCAN+rVV10": {"on_each_member's_sign": {"agree": 5, "disagree": 0}, "on_each_pair's_order": {"agree": 6, "disagree": 0, "too_close_to_tell": 4}, "mean_difference": -0.146, "mean_absolute_difference_as_percent_of_the_mean_size": 10.5, "mean_absolute_difference_in_changes_between_members_as_percent_of_their_mean_size": 42.9}, "rev-vdW-DF2 against r²SCAN+rVV10": {"on_each_member's_sign": {"agree": 5, "disagree": 0}, "on_each_pair's_order": {"agree": 6, "disagree": 0, "too_close_to_tell": 4}, "mean_difference": 0.062, "mean_absolute_difference_as_percent_of_the_mean_size": 4.5, "mean_absolute_difference_in_changes_between_members_as_percent_of_their_mean_size": 38.1}, "RPBE against r²SCAN+rVV10": {"on_each_member's_sign": {"agree": 3, "disagree": 2}, "on_each_pair's_order": {"agree": 0, "disagree": 6, "too_close_to_tell": 4}, "mean_difference": 1.3, "mean_absolute_difference_as_percent_of_the_mean_size": 93.9, "mean_absolute_difference_in_changes_between_members_as_percent_of_their_mean_size": 333.3}, "ωB97M-V on a cluster against r²SCAN+rVV10": {"on_each_member's_sign": {"agree": 5, "disagree": 0}, "on_each_pair's_order": {"agree": 6, "disagree": 0, "too_close_to_tell": 4}, "mean_difference": -0.126, "mean_absolute_difference_as_percent_of_the_mean_size": 9.1, "mean_absolute_difference_in_changes_between_members_as_percent_of_their_mean_size": 23.8}, "CCSD(T) on a cluster against r²SCAN+rVV10": {"on_each_member's_sign": {"agree": 4, "disagree": 0}, "on_each_pair's_order": {"agree": 4, "disagree": 0, "too_close_to_tell": 2}, "mean_difference": -0.095, "mean_absolute_difference_as_percent_of_the_mean_size": 6.9, "mean_absolute_difference_in_changes_between_members_as_percent_of_their_mean_size": 19.2}}}, {"quantity": "the reaction energy, in eV", "methods_and_checks": ["Plane-wave PAW DFT on slabs in VASP 6.6.1, with no zero-point terms. A learned potential proposed the structures, r²SCAN+rVV10 converged them, and any other method is a single point on those. This sort of step missed our check against measurements. Against 4 measured apparent activation energies, of silanes with silica's OH and of water with Al–CH₃, with zero-point terms added, r²SCAN+rVV10 was off by 0.27 eV on average (31% of their mean size), and too low in 2. On the same structures the error was 0.26 eV (30%) in HSE06-D3(BJ), 0.28 eV (33%) in rev-vdW-DF2, 0.48 eV (56%) in RPBE. Of 5 differences over 0.3 eV between those cases, r²SCAN+rVV10 had the right sign in 3, and was off by 0.45 eV (55%) on average. One reference was measured in supercritical CO₂, and one is our slope through two measured rates. No barrier of a metal precursor, or on a nitride, was checked. As a rough test of energies, one molecule's ligand exchanges in r²SCAN+rVV10 released this share of a whole cycle's measured heat, which includes the film's condensation: 72% for Al₂O₃. These checks, and any counts of repeated searches, are from calculations in our DFT code, another code. On our DFT code's structures for 81 cases, VASP's barriers and energies differed from that code's by a mean 0.016 eV in r²SCAN+rVV10 (1.4% of their mean size), by 0.009 eV or less in HSE06-D3(BJ) and RPBE (under 1%), and by 0.031 eV in rev-vdW-DF2 (3%). In the 38 quickest of 64 cases that were repeated whole, r²SCAN+rVV10's values differed by a median 0.013 eV (1%). But three of those searches ended with another path or site, and had values up to fourfold, or 1.5 eV, apart. RPBE has no dispersion term, so can put a state that dispersion binds, as it does a large adsorbed molecule, far too high. The methods' agreement is therefore also counted without it. A value “on a cluster” is a hybrid's on the slab, corrected to the named method on a cluster that is cut from it, and so isn't independent of that hybrid's."], "members": [{"member": "one H₂O from the gas, which passes the proton on", "note": "Its own record lists a doubt.", "r²SCAN+rVV10": -0.43, "CCSD(T) on a cluster": -0.62, "HSE06-D3(BJ)": -0.46, "rev-vdW-DF2": -0.36, "RPBE": 0.01, "ωB97M-V on a cluster": -0.59}, {"member": "one MeNH₂ from the gas, which leaves bound to the hydrogen halide", "r²SCAN+rVV10": -1.21, "CCSD(T) on a cluster": -1.19, "HSE06-D3(BJ)": -1.25, "rev-vdW-DF2": -1.06, "RPBE": -0.54, "ωB97M-V on a cluster": -1.23}, {"member": "one NH₃ from the gas, which leaves bound to the hydrogen halide", "r²SCAN+rVV10": -0.93, "CCSD(T) on a cluster": -0.86, "HSE06-D3(BJ)": -0.97, "rev-vdW-DF2": -0.8, "RPBE": -0.33, "ωB97M-V on a cluster": -0.92}, {"member": "one NMe₃ from the gas, which leaves bound to the hydrogen halide", "note": "In its adsorbed state a bond of the gas is already over 20% longer.", "r²SCAN+rVV10": -1.5, "HSE06-D3(BJ)": -1.49, "rev-vdW-DF2": -1.3, "RPBE": -0.71}, {"member": "one pyridine from the gas, which leaves bound to the hydrogen halide", "r²SCAN+rVV10": -1.14, "HSE06-D3(BJ)": -1.14, "rev-vdW-DF2": -0.99, "RPBE": -0.46}], "agreement": {"margin": 0.03, "all methods but CCSD(T) on a cluster and RPBE and ωB97M-V on a cluster": {"on_each_member's_sign": {"agree": 5, "disagree": 0}, "on_each_pair's_order": {"agree": 10, "disagree": 0}}, "all methods": {"on_each_member's_sign": {"agree": 4, "disagree": 0, "too_close_to_tell": 1}, "on_each_pair's_order": {"agree": 10, "disagree": 0}}, "HSE06-D3(BJ) against r²SCAN+rVV10": {"on_each_member's_sign": {"agree": 5, "disagree": 0}, "on_each_pair's_order": {"agree": 10, "disagree": 0}, "mean_difference": -0.02, "mean_absolute_difference_as_percent_of_the_mean_size": 2.3, "mean_absolute_difference_in_changes_between_members_as_percent_of_their_mean_size": 5.8}, "rev-vdW-DF2 against r²SCAN+rVV10": {"on_each_member's_sign": {"agree": 5, "disagree": 0}, "on_each_pair's_order": {"agree": 10, "disagree": 0}, "mean_difference": 0.14, "mean_absolute_difference_as_percent_of_the_mean_size": 13.4, "mean_absolute_difference_in_changes_between_members_as_percent_of_their_mean_size": 11.6}, "RPBE against r²SCAN+rVV10": {"on_each_member's_sign": {"agree": 4, "disagree": 0, "too_close_to_tell": 1}, "on_each_pair's_order": {"agree": 10, "disagree": 0}, "mean_difference": 0.636, "mean_absolute_difference_as_percent_of_the_mean_size": 61.0, "mean_absolute_difference_in_changes_between_members_as_percent_of_their_mean_size": 32.2}, "CCSD(T) on a cluster against r²SCAN+rVV10": {"on_each_member's_sign": {"agree": 3, "disagree": 0}, "on_each_pair's_order": {"agree": 3, "disagree": 0}, "mean_difference": -0.0333, "mean_absolute_difference_as_percent_of_the_mean_size": 10.9, "mean_absolute_difference_in_changes_between_members_as_percent_of_their_mean_size": 33.3}, "ωB97M-V on a cluster against r²SCAN+rVV10": {"on_each_member's_sign": {"agree": 3, "disagree": 0}, "on_each_pair's_order": {"agree": 3, "disagree": 0}, "mean_difference": -0.0567, "mean_absolute_difference_as_percent_of_the_mean_size": 7.4, "mean_absolute_difference_in_changes_between_members_as_percent_of_their_mean_size": 21.8}}}]}